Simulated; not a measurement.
{"formula": "C20H22B2N2O14", "space_group": "P-1", "property": "effective masses", "method": {"name": "r²SCAN+rVV10 without spin–orbit coupling or phonons, as the bare bands' conductivity masses, averaged over each edge's carriers at 300 K", "program": "The DFT code and BoltzTraP2 26.3.1"}, "notes": ["A carrier's mass is the harmonic mean over directions.", "The distance to the next band is the least at one k-point, among the states within 0.1 eV of the edge.", "A density-of-states mass gives the effective density of states at 300 K, and can lie under the conductivity mass where a band isn't parabolic.", "Values are capped at 50 mₑ. A heavier mass is only rough, and the interpolation's noise can make it far too light.", "Coordinates of k are in the reciprocal axes of the conventional cell.", "The remaining notes are on the crystal's structure and ground state.", "In a crystal of molecules, the gap in r²SCAN+rVV10 was typically 35 to 45% narrower than by G₀W₀ in our tests."], "values": {"electron_mass_mₑ": 8.3, "electron_masses_by_direction_mₑ": {"along a": 2.9, "at 8° from [111]": "over 50", "at 18° from [01−1]": "over 50"}, "electron_density_of_states_mass_mₑ": 6.0, "effective_density_of_conduction_states_at_300_K_per_cm3": 3.7e+20, "conduction_bottom_at": "zone-boundary point k = (0.5, −0.5, 0)", "distance_to_the_next_conduction_band_eV": 0.54, "hole_mass_mₑ": 3.4, "hole_masses_by_direction_mₑ": {"along a": 1.1, "at 9° from b": "over 50", "normal to the ab plane": "over 50"}, "hole_density_of_states_mass_mₑ": 5.4, "effective_density_of_valence_states_at_300_K_per_cm3": 3.2e+20, "valence_top_at": "zone-boundary point k = (0, 0, 0.5)", "distance_to_the_next_valence_band_eV": 0.04}, "structure": {"cell": {"a": 3.545, "b": 10.158, "c": 15.127, "alpha": 103.14, "beta": 90.65, "gamma": 99.06}, "sites": [["C", "2i", 0.0014, 0.0345, 0.3202], ["C", "2i", 0.0167, 0.6304, 0.0495], ["C", "2i", 0.0527, 0.3071, 0.4037], ["C", "2i", 0.0913, 0.7435, 0.6845], ["C", "2i", 0.1126, 0.399, 0.0414], ["C", "2i", 0.129, 0.5352, 0.0933], ["C", "2i", 0.1494, 0.0807, 0.4087], ["C", "2i", 0.1756, 0.2188, 0.4526], ["C", "2i", 0.2245, 0.2762, 0.0702], ["C", "2i", 0.2551, 0.5945, 0.1929], ["H", "2i", 0.0281, 0.0712, 0.7177], ["H", "2i", 0.0324, 0.7345, 0.089], ["H", "2i", 0.0672, 0.4152, 0.4339], ["H", "2i", 0.1922, 0.6813, 0.7258], ["H", "2i", 0.2455, 0.9173, 0.79], ["H", "2i", 0.2445, 0.0076, 0.4423], ["H", "2i", 0.3875, 0.3969, 0.191], ["H", "2i", 0.3742, 0.0517, 0.0875], ["H", "2i", 0.4098, 0.4366, 0.6556], ["H", "2i", 0.3865, 0.065, 0.9213], ["H", "2i", 0.4073, 0.7677, 0.3404], ["B", "2i", 0.3334, 0.2765, 0.5547], ["O", "2i", 0.1729, 0.163, 0.0169], ["O", "2i", 0.228, 0.7147, 0.2278], ["O", "2i", 0.2974, 0.4079, 0.5932], ["O", "2i", 0.3792, 0.2911, 0.1505], ["O", "2i", 0.3884, 0.5167, 0.2375], ["O", "2i", 0.4901, -0.0021, 0.1229], ["O", "2i", 0.4962, 0.1923, 0.596], ["N", "2i", 0.1146, 0.8771, 0.7237]], "relaxed_in": "r²SCAN+rVV10", "starting_structure": "a measured one from the Crystallography Open Database"}, "ground_state": {"method": "r²SCAN+rVV10", "program": "dft", "energy_above_hull_meV_per_atom": 185, "magnetic_order": "none"}, "notes_on_the_results": {"notes": ["Electrons, whose edge lies at the zone-boundary point k = (0.5, −0.5, 0): 2.87 mₑ along a, 130 at 8° from [111] and 190 at 18° from [01−1], with a harmonic mean of 8.30. Their density-of-states mass, with all bands and valleys, is 5.97 mₑ. At the edge's own wavevector, the next band lies 0.56 eV higher. Among the states within 0.1 eV of the edge, that vertical distance falls to about 0.54 eV.", "Holes, whose edge lies at the zone-boundary point k = (0, 0, 0.5): 1.14 mₑ along a, 480 at 9° from b and 1600 normal to the ab plane, with a harmonic mean of 3.40. Their density-of-states mass, with all bands and valleys, is 5.45 mₑ. At the edge's own wavevector, the next band lies 0.13 eV lower. Among the states within 0.1 eV of the edge, that vertical distance falls to about 0.04 eV.", "The remaining notes are on the crystal's structure and ground state.", "Its volume ends 5% smaller than in the measured structure from which it began. The calculation leaves out thermal and zero-point expansion."], "on_the_method": {"known_error": "We have no test on crystals of molecules or on bands as narrow as its electrons' and holes', whose masses depend strongly on the functional, and whose real carriers often hop as small polarons."}}, "run_times": {"this_property": ["r²SCAN+rVV10 single point with band energies, 4 runs (60 atoms, 20 k-points): from 16 s (bands at 195 k-points) to 65 s (bands at 320 k-points) on 16 vCPUs, summing to 2.5 min.", "BoltzTraP2, band interpolation and Boltzmann transport (60 atoms, 7 bands, 223 irreducible k-points): 3 s on 4 vCPUs (AMD EPYC).", "Together these used 41 vCPU-minutes."]}}